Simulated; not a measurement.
{"formula": "Pu2RuAg", "space_group": "P4/mmm", "property": "Bader charges", "method": {"name": "r²SCAN, with Bader's analysis of the density", "program": "our DFT code", "known_error": "In our tests on over 100 crystals, our DFT code's and VASP's mean charges of an element differed by 0.01 e in the median, and by about 0.3 e at most, in perchlorates, where our DFT code's match a calculation with all the electrons."}, "notes": ["A Bader charge is not an oxidation state: in a salt it's usually smaller, and in an alloy it also counts how the atoms share the space.", "Our own script averages the atoms' charges, and gives any maximum of the density on a bond between two like atoms of a non-metal or metalloid to those atoms.", "Electrons between the atoms, as in an electride, count as an atom's unless the density has a maximum there.", "The values leave out spin–orbit coupling.", "The remaining notes are on the crystal's structure and ground state.", "A partly filled 5f shell has several states in r²SCAN, and a calculation can end in one that is up to 0.1 eV per atom above the lowest, with another gap and another ranking of the magnetic orders. In our tests, r²SCAN's volumes for metals with moments on plutonium ran from 6% too small to 10% too large.", "The ground state's moments on plutonium are the spins alone, without the orbital moments that spin–orbit coupling brings. The real moments on plutonium, and their order, may be quite different, and in many such metals they vanish.", "DFT can miss strong correlation in the 5f bands of plutonium, so the real states at the Fermi level may be quite different.", "r²SCAN can give a metal moments that are too large, or that the real one lacks, and can choose the wrong order."], "caution": "The crystal's structure or ground state is in some doubt; see the notes after the results.", "structure": {"cell": {"a": 3.343, "c": 7.967}, "sites": [["Pu", "2g", 0, 0, 0.2193], ["Ru", "1c", 0.5, 0.5, 0], ["Ag", "1d", 0.5, 0.5, 0.5]], "relaxed_in": "r²SCAN", "starting_structure": "a calculated one from the Alexandria database"}, "values": {"mean_charges_e": {"Pu": 0.98, "Ru": -1.27, "Ag": -0.7}, "mean_basin_volumes_Å3": {"Pu": 21.5, "Ru": 21.6, "Ag": 24.4}}, "ground_state": {"method": "r²SCAN", "program": "our DFT code", "energy_above_hull_meV_per_atom": 12, "magnetic_order": "ferrimagnetic", "kind_of_order_is_decided_in_this_method": false}, "notes_on_the_results": {"notes": ["The remaining notes are on the crystal's structure and ground state.", "The magnetic order is undecided, since the lowest states are too close to rank with confidence."]}, "run_times": {"this_property": ["Our DFT code, r²SCAN single point with Bader charges (4 atoms, 2,352 k-points, spin-polarised): 3.3 min on 4 vCPUs (Intel Xeon)."]}}